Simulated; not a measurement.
{"formula": "RhPdSb", "space_group": "P4/nmm", "property": "electric field gradients and quadrupole couplings", "method": {"name": "r²SCAN", "program": "our DFT code", "known_error": "In our tests on 74 crystals, 83 quadrupole couplings of various elements lay typically 10% from the measured ones, and within 25% four times in five, though small ones can be far off."}, "notes": ["The gradients are for atoms at rest. Vzz is the tensor's principal value of largest size. A coupling is the size of eQVzz/h, for the isotope's tabulated quadrupole moment Q (Stone, IAEA, INDC(NDS)-0833, 2021).", "Spin–orbit coupling is left out, which can move the gradients at and beside Sb. In our tests it moved some heavy elements' by next to nothing, and Bi's in Bi₂Se₃ by over half.", "The gradient at Pd is what is left of large parts that cancel. In our repeats of gradients over 0.3 × 10²¹ V/m² that passed our other checks, our DFT code's and VASP's sizes differed by over a quarter at 3 of 36 sites of Pd and 12 of 55 of Pt."], "caution": "Some of these results are doubtful; see the notes after them.", "values": {"sites": {"Rh": {"Vzz_1e21_V_per_m2": 2.33, "asymmetry": 0.0}, "Pd": {"Vzz_1e21_V_per_m2": -5.13, "asymmetry": 0.0, "isotope": "105Pd", "quadrupole_coupling_size_MHz": 81.9, "highest_NQR_line_MHz": 24.6}, "Sb": {"Vzz_1e21_V_per_m2": -12.5, "asymmetry": 0.0, "Vzz_axis": "along c (towards a neighbouring Pd)", "isotope": "121Sb", "quadrupole_coupling_size_MHz": 164, "highest_NQR_line_MHz": 49.3}}}, "structure": {"origin_choice": 2, "cell": {"a": 4.029, "c": 6.494}, "sites": [["Rh", "2a", 0.75, 0.25, 0], ["Pd", "2c", 0.25, 0.25, 0.3447], ["Sb", "2c", 0.25, 0.25, 0.7449]], "relaxed_in": "r²SCAN", "starting_structure": "a calculated one from the Open Quantum Materials Database"}, "ground_state": {"method": "r²SCAN", "program": "our DFT code", "energy_above_hull_meV_per_atom": 0, "magnetic_order": "none"}, "notes_on_the_results": {"notes": ["By Löwdin's projections, Sb's p orbital along the axis of Vzz holds 1.15 electrons, and the two across it 1.05 each on average. These counts move charge from anions to cations, so they compare only between sites with like neighbours, and to about 0.03 electron. In our tests an imbalance of under 0.2 electron followed the gradient poorly.", "At Rh and Pd, a coarser mesh of k-points may change the gradient by up to a quarter, or by 0.04 × 10²¹ V/m² where it is small."]}, "run_times": {"this_property": ["Our DFT code, r²SCAN single point with electric field gradients (6 atoms, 3,600 k-points): 9 s on 16 vCPUs (AMD EPYC).", "Our DFT code, r²SCAN single point with electric field gradients (6 atoms, 1,694 k-points): 16 s on 4 vCPUs (AMD EPYC).", "Our DFT code, r²SCAN single point (6 atoms, 810 k-points): 15 s on 4 vCPUs (AMD EPYC).", "Together these used 4.5 vCPU-minutes."]}}